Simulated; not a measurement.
{"formula": "Cr3Rh2N", "space_group": "P4_132", "property": "magnetic moments under pressure", "method": {"name": "r²SCAN, from cells of slightly less and more volume with the shape and atoms relaxed, at 0 K", "program": "dft", "known_error": "In our tests of r²SCAN on three strongly magnetic metals, the net moment's fall with pressure was within 12% of the measured one in two of them, but three times too small in YFe₂, and in 29 crystals whose d ln m/d ln V was 1 or more, another meta-GGA found no magnetic order in half, and typically differed by a factor of two in the rest."}, "notes": ["r²SCAN can give V, Cr or Mn moments that are too large, or that the real metal lacks, and may then make it far too soft. In one test, on ten metals in which a third or more of the atoms were of those elements and had at least 1 μB, three bulk moduli were 24 to 43% below the measured ones, and the rest within 18%.", "The remaining notes are on the crystal's structure and ground state.", "r²SCAN can give a metal moments that are too large, or that the real one lacks, and can choose the wrong order."], "caution": "The crystal's structure or ground state is in some doubt; see the notes after the results.", "structure": {"cell": {"a": 6.64}, "sites": [["Cr", "12d", 0.125, 0.2114, 0.4614], ["Rh", "8c", 0.0673, 0.0673, 0.0673], ["N", "4a", 0.375, 0.375, 0.375]], "relaxed_in": "r²SCAN", "starting_structure": "a guess, made by putting other elements into a known structure and scaling its cell"}, "values": {"log_moment_slope_with_log_volume": 1.3, "hydrostatic_bulk_modulus_GPa": 172}, "ground_state": {"method": "r²SCAN", "program": "dft", "energy_above_hull_meV_per_atom": 155, "magnetic_order": "antiferromagnetic"}, "notes_on_the_results": {"notes": ["With 2% less and more volume (steps of 0.02 in ln V), and the shape and atoms relaxed, in the same magnetic order, the pressure changes by +3.59 and −3.29 GPa, which is a bulk modulus of 172 GPa.", "The integral of the spin density's size, which is 1.58 μB per atom, changes by −2.69% when squeezed and by +2.52% when stretched, so d ln m/d ln V is 1.30.", "The remaining notes are on the crystal's structure and ground state.", "A non-collinear magnetic order, of which none was calculated, is likely to be lower.", "In its magnetic order, a distortion strains the crystal by up to 0.2% and shifts atoms by up to 0.07 Å, which is averaged out in the structure that is given."]}, "run_times": {"this_property": ["r²SCAN relaxation in a fixed cell, 6 runs (48 atoms, 160 k-points, spin-polarised): from 3.4 min (7 steps) to 13 min (4 steps) on 16 vCPUs, summing to 37 min."]}}